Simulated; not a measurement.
{"formula": "HfVCo", "space_group": "Imma", "property": "Bader charges", "method": {"name": "r²SCAN, with Bader's analysis of the density", "program": "our DFT code", "known_error": "In our tests on over 100 crystals, our DFT code's and VASP's mean charges of an element differed by 0.01 e in the median, and by about 0.3 e at most, in perchlorates, where our DFT code's match a calculation with all the electrons."}, "notes": ["A Bader charge is not an oxidation state: in a salt it's usually smaller, and in an alloy it also counts how the atoms share the space.", "Our own script averages the atoms' charges, and gives any maximum of the density on a bond between two like atoms of a non-metal or metalloid to those atoms.", "Electrons between the atoms, as in an electride, count as an atom's unless the density has a maximum there.", "The values leave out spin–orbit coupling.", "The remaining notes are on the crystal's structure and ground state.", "r²SCAN puts the magnetic metals Cr, Fe and Co too low in energy beside many of their compounds, so one that has been made can seem unstable, most of all where that element is among its competing phases."], "structure": {"cell": {"a": 4.852, "b": 5.139, "c": 7.016}, "sites": [["Hf", "4e", 0, 0.25, 0.6247], ["V", "4c", 0.25, 0.25, 0.25], ["Co", "4a", 0, 0, 0]], "relaxed_in": "r²SCAN", "starting_structure": "a calculated one from the Alexandria database"}, "values": {"mean_charges_e": {"Hf": 1.26, "V": 0.17, "Co": -1.43}, "mean_basin_volumes_Å3": {"Hf": 14.4, "V": 12.8, "Co": 16.5}}, "ground_state": {"method": "r²SCAN", "program": "our DFT code", "energy_above_hull_meV_per_atom": 60, "magnetic_order": "none"}, "run_times": {"this_property": ["Our DFT code, r²SCAN single point with Bader charges (6 atoms, 10×10×10 k-mesh): 35 s on 4 vCPUs (AMD EPYC)."]}}